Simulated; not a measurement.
{"formula": "ThTe3", "space_group": "Cmcm", "property": "refractive index and optical absorption", "method": {"name": "r²SCAN+rVV10 by independent particles, moved to HSE06's gap, without excitons, local fields, phonons or spin–orbit coupling", "program": "dft", "known_error": "In our tests on 54 crystals with direct gaps over 1.2 eV, it missed the refractive index measured below the gap by 3% on average, while Abbe numbers were about a quarter too high, and absorption near the edge was often only half the measured."}, "notes": ["Local fields would lower the index and the absorption most for light polarised perpendicular to its layers. In our tests on four layered semiconductors, that index less the one within the layers was 0.2 to 0.6 too high, so a large birefringence may be half the real one, and a small one many times too small or of the wrong sign. If p, d or f levels of Te form a band edge, spin–orbit coupling mixes them, which can brighten a weak or forbidden transition, though not one that parity forbids, and can shrink the spread between polarisations.", "Coordinates of k are in the reciprocal axes of the conventional cell."], "caution": "Some of these results are doubtful; see the notes after them.", "structure": {"cell": {"a": 6.223, "b": 21.255, "c": 4.411}, "sites": [["Th", "4c", 0, 0.1723, 0.25], ["Te", "4c", 0, 0.7187, 0.25], ["Te", "8g", 0.2221, 0.9152, 0.25]], "relaxed_in": "r²SCAN+rVV10", "starting_structure": "a calculated one from the Alexandria database"}, "values": {"refractive_index_at_long_wavelengths": 3.15, "electronic_permittivity": 9.9, "refractive_index_at_589_nm": 3.47, "refractive_index_at_589_nm_by_polarisation": {"along a": 3.95, "along b": 3.2, "along c": 3.32}, "birefringence_at_long_wavelengths": 0.935, "birefringence_at_589_nm": 0.757, "abbe_number": null, "onset_of_direct_absorption_at_1_per_μm_eV": 1.47, "onset_above_band_gap_eV": 0.71, "onset_of_direct_absorption_at_10_per_μm_eV": 1.88, "direct_absorption_at_589_nm_per_μm": 12, "efficiency_of_an_ideal_solar_cell_0.5_μm_thick_by_direct_absorption_percent": 13.6}, "ground_state": {"method": "r²SCAN+rVV10", "program": "dft", "energy_above_hull_meV_per_atom": 9, "magnetic_order": "none"}, "notes_on_the_results": {"notes": ["Every transition is moved up by 0.35 eV, which makes the least direct gap 1.20 eV, as in HSE06. The band gap in HSE06 is 0.76 eV, and without phonons nothing is absorbed between the two.", "The transition across r²SCAN+rVV10's least direct gap, at a point near k = (0.48, 0, 0), is forbidden or nearly so: its Kane energy 2|p|²/m is under 0.01 eV. The first transition at that point whose mean Kane energy is 1 eV or more lies 1.50 eV higher.", "Some polarisation reaches 1 per μm at 1.39 eV, and at 1.90 eV all of them do, a spread of 0.51 eV. By axis, it is first reached at 1.39 eV along a, 1.67 eV along b and 1.90 eV along c.", "Up to 8 eV, the mean ε₂, smoothed by 0.1 eV, has peaks of 14 at 3.6 eV and 9.5 at 4.6 eV.", "Light of 589 nm lies above the direct gap, so the index there is the real part of a complex one, which we haven't tested and which can change fast with the wavelength. The mean index doesn't rise from 656 nm to 486, where it is 3.75 and 3.73, so it has no Abbe number.", "Sunlight (AM1.5G) offers 57.1 mA/cm² above the band gap of 0.76 eV, of which a film 500 nm thick on a mirror, with no reflection at its front, absorbs 31.8 by direct transitions. With only the radiative loss of a perfect absorber with that gap, a film's efficiency would be 13.6%. With so indirect a gap a real film also absorbs with a phonon's help, as silicon does, and could be far more efficient.", "Spin–orbit coupling, which is left out, narrows the least direct gap by 0.20 eV, and may move the onsets by as much.", "The onsets share the error of HSE06's gap. In our tests on 27 semiconductors to which it gave under 1 eV, HSE06 missed the measured gap by 0.2 eV on average.", "The remaining notes are on the crystal's structure and ground state.", "The crystal lies 9 meV per atom above another structure of this formula, one from the Materials Project in space group P2_1/m.", "In r²SCAN+rVV10, a gap as narrow as this crystal's is often half the real one, or less."]}, "run_times": {"this_property": ["HSE06 single point with band energies (8 atoms, 60 k-points, bands at 2 k-points): 33 s on 16 vCPUs (Intel Xeon).", "r²SCAN+rVV10 single point with independent-particle optics (8 atoms, 120 k-points, 60-point k-mesh for the optics, 134 bands, k·p interpolation between the k-points): 2.8 min on 4 vCPUs (Intel Xeon).", "r²SCAN+rVV10 single point with independent-particle optics (8 atoms, 120 k-points, 1 k-point for the optics, 39 empty bands): 61 s on 4 vCPUs (Intel Xeon).", "Together these used 24 vCPU-minutes."]}}